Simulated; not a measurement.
{"formula": "Rh2SbTe2", "space_group": "P6_3/mmc", "property": "Bader charges", "method": {"name": "r²SCAN+rVV10, with Bader's analysis of the density", "program": "our DFT code", "known_error": "In our tests on over 100 crystals, our DFT code's and VASP's mean charges of an element differed by 0.01 e in the median, and by about 0.3 e at most, in perchlorates, where our DFT code's match a calculation with all the electrons."}, "notes": ["A Bader charge is not an oxidation state: in a salt it's usually smaller, and in an alloy it also counts how the atoms share the space.", "Our own script averages the atoms' charges, and gives any maximum of the density on a bond between two like atoms of a non-metal or metalloid to those atoms.", "Electrons between the atoms, as in an electride, count as an atom's unless the density has a maximum there.", "The values leave out spin–orbit coupling."], "values": {"mean_charges_e": {"Rh": -0.36, "Sb": 0.5, "Te": 0.1}, "mean_basin_volumes_Å3": {"Rh": 17.8, "Sb": 19.8, "Te": 27.5}}, "structure": {"cell": {"a": 3.94, "c": 16.426}, "sites": [["Rh", "4e", 0, 0, 0.1648], ["Sb", "2c", "1/3", "2/3", 0.25], ["Te", "4f", "1/3", "2/3", 0.5813]], "relaxed_in": "r²SCAN+rVV10", "starting_structure": "a calculated one from the Alexandria database"}, "ground_state": {"method": "r²SCAN+rVV10", "program": "our DFT code", "energy_above_hull_meV_per_atom": 46, "magnetic_order": "none"}, "run_times": {"this_property": ["Our DFT code, r²SCAN+rVV10 single point with Bader charges (10 atoms, 507 k-points): 34 s on 4 vCPUs (AMD EPYC)."]}}